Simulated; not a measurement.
{"step": "Si3H8* → SiH3SiH2* + SiH3*", "face": "NiSi₂(111)", "about": "Part of a network of reactions for the thermal atomic layer deposition of NiSi2 on itself. The slab was cut from the crystal at rev-vdW-DF2's lattice (a = 5.437 Å), and is 10.9 Å thick, with its lowest 50% of atoms held and Si outermost. In rev-vdW-DF2 it had the lowest surface energy of 18 endings of 9 low-index faces that aren't polar, each in its smallest cell, at chemical potentials midway between those of the film's equilibria with its two neighbouring solids. In rev-vdW-DF2's tests of this slab with Cl, CO and an adatom, a finer k-mesh than the energies' moved an energy of adsorption by up to 0.02 eV (2.5%), a wider cell (where the site was the same) by 0.009 eV (1.1%), and more held layers by 0.01 eV (1.2%), where the percentages are of those energies' mean size.", "method": "Plane-wave PAW DFT in our DFT code. rev-vdW-DF2 made the structures and vibrations, from starts that learned potentials proposed, and r²SCAN+rVV10, optB88-vdW and RPBE are single points on those structures. optB88-vdW is close kin to rev-vdW-DF2, so their agreement shows little, and RPBE has no dispersion, so it binds large fragments too weakly. A star marks what is adsorbed. Each fragment is alone in its cell on a clean face, where a film that grows is crowded and rough. Energies are electronic, with no zero-point energy unless they say so. The slab is Ni36Si72, with its lowest 54 atoms held, in a cell of 1.15 nm² by 30 Å, with a dipole correction. Its k-mesh is 2×2 shifted for structures and 3×3 shifted for energies, which are extrapolated from a Gaussian smearing of 0.2 eV. Each energy had a search for lower electronic states. rev-vdW-DF2's also tested for a magnet, and the other methods have spin only where it found one. Wavenumbers are with the slab held still, so by the reduced mass the stretch of a bond to one of its atoms is too low, by up to about half where that atom is much the lighter. Reactants and products are each at their lowest found, and apart, from runs that aren't among those timed here. For a metal complex that any cycle doses, a whole silane, H2, O2, O3 and N2O, that is only among the forms in which it lands from the gas. Free molecules and solids were relaxed in rev-vdW-DF2 too, in cells and meshes of their own, and each method has one cutoff for them and the slab. Atoms count as bonded within 1.22 times the sum of their covalent radii plus 0.1 Å, and hollows of different stacking aren't told apart.", "search": "The learned potential PET-MAD began 18 scans and 40 guesses with the bonds half made, and refined the lowest, which it also tried at 24 other places. Another learned potential climbed from 32 copies of the lowest tops. DFT tried 3 of the lowest paths, and a lower one may exist. Moves between sites and conformers are taken to be faster than the step. One calculator jumped between all these structures, which is the likely cause of any warning on its trajectory's energy.", "known_errors": ["Against 15 barriers of small molecules on Ru, Rh, Ir and NiAl, derived from measurements (three are those of functionals that match molecular beams, one of them RPBE), the mean absolute error was 0.41 eV (46% of the mean size) in rev-vdW-DF2, 0.50 (55%) in r²SCAN+rVV10, 0.35 (39%) in optB88-vdW and 0.16 (18%) in RPBE. On average rev-vdW-DF2 put the 7 from the gas 0.56 eV (77%) too low, the 5 splittings on the surface 0.29 eV (31%) too low and the 3 recombinations 0.28 eV (22%) too high. In rev-vdW-DF2, 29 differences between them of over 0.2 eV (0.87 on average) were 58% off, and 86% had the right sign. So rev-vdW-DF2 missed our pass mark (0.2 eV and 25%, with differences under 50% off and 85% right in sign). RPBE met it. Trends between faces are barely tested. No measured case had a halogen, a precursor or a large ligand, or was on Mo or a silicide.", "A random 162 steps were searched again on PET-MAD alone, about three times as hard and from another seed. In rev-vdW-DF2 its top was over 0.1 eV lower (about 14% of a typical barrier) in 24, and that much higher in 11. Only 10 of the lower ones were converged saddles that lead to the products, and those were at most 0.5 eV lower.", "As a test of the program alone, VASP made r²SCAN+rVV10 single points on the same structures for 1099 steps of smaller fragments without spin. Its barriers differed from our DFT code's by a mean 0.004 eV (0.6% of their mean size), and by at most 0.03."], "outcome": "The top is a saddle that was converged on DFT's forces, with a negative curvature along its mode. DFT relaxations from its two sides gave the structures before and after it. Those could stop at 0.05 eV/Å, so either may be a shelf and no true minimum.", "top_above_the_reactants_eV": {"rev-vdW-DF2": 0.84, "r²SCAN+rVV10": 0.87, "optB88-vdW": 0.94, "RPBE": 1.05, "range": "0.21 eV, 23% of their mean size (0.10 eV without RPBE)"}, "top_above_the_free_molecule_eV": {"rev-vdW-DF2": 0.3, "r²SCAN+rVV10": 0.36, "optB88-vdW": 0.3, "RPBE": 1.35, "range": "1.05 eV, 182% of their mean size (0.06 eV without RPBE)", "signs": "agree"}, "reaction_energy_eV": {"rev-vdW-DF2": -1.0, "r²SCAN+rVV10": -1.22, "optB88-vdW": -0.97, "RPBE": -0.93, "range": "0.29 eV, 28% of their mean size (0.25 eV without RPBE)", "signs": "agree"}, "rates": {"about": "By transition-state theory, at kT/h over the highest in free energy of the top and the two sides, with no tunnelling, diffusion or count of equivalent paths. Where two fragments meet, a constant is per site, and is to be multiplied by both coverages. The adsorbate's atoms vibrate harmonically on a rigid slab, with imaginary modes and those under 50 cm⁻¹ raised to that, which understates the entropy of what is loosely bound.", "°C": [200, 300, 400], "forward": {"rev-vdW-DF2_zero_point_change_to_the_top_eV": -0.05, "rev-vdW-DF2_prefactor_over_the_top_at_300_°C_per_s": "8.6e+11", "log10_rate_constant_per_s": {"rev-vdW-DF2": [3.5, 5.0, 6.1], "r²SCAN+rVV10": [3.2, 4.7, 5.8], "optB88-vdW": [2.4, 4.1, 5.3], "RPBE": [1.2, 3.1, 4.4], "range": [2.3, 1.9, 1.7], "range_without_RPBE": [1.1, 0.9, 0.8]}}, "backward": {"rev-vdW-DF2_zero_point_change_to_the_top_eV": -0.04, "rev-vdW-DF2_prefactor_over_the_top_at_300_°C_per_s": "9.4e+11", "log10_rate_constant_per_s": {"rev-vdW-DF2": [-7.1, -3.8, -1.4], "r²SCAN+rVV10": [-9.9, -6.0, -3.4], "optB88-vdW": [-8.0, -4.5, -2.0], "RPBE": [-8.7, -5.1, -2.6], "range": [2.8, 2.2, 2.0], "range_without_RPBE": [2.8, 2.2, 2.0]}}, "from_the_gas": {"about": "Of an ideal gas that is trapped at every collision, and then either leaves or takes this step, on 15 sites a nm².", "collisions_per_site_and_s_at_10_Pa": [8400.0, 7600.0, 7000.0], "log10_chance_per_collision": {"rev-vdW-DF2": [-7.9, -7.2, -6.7], "r²SCAN+rVV10": [-8.5, -7.7, -7.1], "optB88-vdW": [-7.9, -7.2, -6.7], "RPBE": [-19.0, -16.4, -14.5], "range": [11.1, 9.2, 7.8], "range_without_RPBE": [0.6, 0.5, 0.4]}}}, "in_rev-vdW-DF2": {"apart": {"Si3H8*": "no bond to the slab", "SiH3SiH2*": "Si to 1 Si", "SiH3*": "Si to 1 Si"}, "along_the_path": {"before": {"eV_against_the_top_on_the_structures_mesh": -0.84, "parting_Si5–Si8_Å": 2.35, "bonded": "no bond to the slab"}, "top": {"eV_against_the_top_on_the_structures_mesh": 0.0, "parting_Si5–Si8_Å": 2.62, "bonded": "Si to 1 Si (×2)"}, "after": {"eV_against_the_top_on_the_structures_mesh": -1.24, "parting_Si5–Si8_Å": 3.54, "bonded": "Si to 1 Si; Si to 1 Ni and 2 Si"}}, "at_the_top": {"bonds_to_the_slab_Å": {"Si5–Si(s)": [2.49], "Si8–Si(s)": [2.79]}, "own_bonds_Å": {"Si1–H2": 1.49, "Si1–H3": 1.49, "Si1–H4": 1.5, "Si1–Si5": 2.36, "Si5–H6": 1.53, "Si5–H7": 1.51, "Si5–Si8": 2.62, "Si8–H9": 1.5, "Si8–H10": 1.49, "Si8–H11": 1.51}, "bader_charge_e": 0.02, "bader_charges_e": {"Si1": 1.99, "Si5": 1.19, "Si8": 1.93}, "work_function_eV": {"clean": 4.74, "with_it": 4.57}, "largest_move_of_a_slab_atom_Å": 0.12, "wavenumbers_cm-1": "162i 34 44 65 96 114 124 143 235 244 391 400 422 442 480 488 569 640 760 836 850 880 899 903 909 1852 2055 2069 2097 2129 2134 2149 2152", "structure_Å": "Si1 0.00 0.00 3.41; H2 0.85 1.22 3.25; H3 -1.37 0.29 2.90; H4 -0.08 -0.35 4.86; Si5 0.93 -1.84 2.25; H6 -0.21 -2.55 1.53; H7 1.49 -2.89 3.17; Si8 3.33 -0.85 2.58; H9 4.49 -1.76 2.33; H10 3.64 0.59 2.34; H11 2.94 -0.98 4.03; Si(s) 2.14 -1.40 0.12"}}, "notes": ["Si3H8* is taken as it lands from the gas, with no full bond from its Si to the slab. A form with one may be much lower, and may be the one in which it lands on another face.", "In RPBE the reactant lies above the free molecule at this structure, so that method's rates here mean little."], "run_times": ["a search for a fragment's poses with the learned potential PET-MAD (119 atoms): 942 s on 16 vCPUs (AMD EPYC).", "a search for a step's saddles with the learned potential PET-MAD (119 atoms): 3,872 s on 16 vCPUs (AMD EPYC).", "rev-vdW-DF2 search for a saddle and its ends in our DFT code, with the learned potential PET-MAD choosing the steps (119 atoms): 3,996 s on 16 vCPUs (AMD EPYC).", "rev-vdW-DF2 relaxation of a slab in our DFT code (108 atoms): 33 s on 16 vCPUs (AMD EPYC).", "rev-vdW-DF2 single point on a slab in our DFT code, with a search for lower electronic states, 3 runs (108 to 119 atoms): 26 to 434 s each on 16 vCPUs (AMD EPYC).", "r²SCAN+rVV10 single point on a slab in our DFT code, with a search for lower electronic states, 2 runs (108 to 119 atoms): 154 to 434 s each on 16 vCPUs (AMD EPYC, Intel Xeon).", "optB88-vdW single point on a slab in our DFT code, with a search for lower electronic states, 2 runs (108 to 119 atoms): 47 to 83 s each on 16 vCPUs (AMD EPYC).", "RPBE single point on a slab in our DFT code, with a search for lower electronic states, 2 runs (108 to 119 atoms): 34 to 73 s each on 16 vCPUs (AMD EPYC).", "searches for saddles and their ends with a learned potential, and not DFT (119 atoms): 22 s on one shared H100.", "rev-vdW-DF2 force constants of an adsorbate by finite differences in our DFT code, 2 runs (119 atoms): 526 to 1,987 s each on 16 vCPUs (AMD EPYC, Intel Xeon)."]}